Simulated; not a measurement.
{"formula": "LiTaFeGe", "space_group": "F-43m", "property": "band gap", "method": {"name": "HSE06, without phonons or spin–orbit coupling, but for the values that name the coupling", "program": "dft", "known_error": "In our tests on eight compounds of Cr, Fe, Co or Ni without moments, HSE06's gap was always wider than the measured one, by 0.5 to 2.3 eV, about as much as it lay above plain r²SCAN's."}, "notes": ["The change that spin–orbit coupling makes to the gap is from HSE06 made self-consistent with it.", "The remaining notes are on the crystal's structure and ground state.", "r²SCAN puts the magnetic metals Cr, Fe and Co too low in energy beside many of their compounds, so one that has been made can seem unstable, most of all where that element is among its competing phases."], "values": {"band_gap_eV": 1.59, "gap_type": "indirect", "valence_top_at": "L", "conduction_bottom_at": "X", "least_direct_gap_eV": 2.28, "least_direct_gap_at": "W", "band_gap_with_spin_orbit_eV": 1.57, "least_direct_gap_with_spin_orbit_eV": 2.18}, "structure": {"cell": {"a": 5.856}, "sites": [["Li", "4a", 0, 0, 0], ["Ta", "4c", 0.25, 0.25, 0.25], ["Fe", "4b", 0.5, 0.5, 0.5], ["Ge", "4d", 0.75, 0.75, 0.75]], "relaxed_in": "r²SCAN", "starting_structure": "a calculated one from the Open Quantum Materials Database"}, "ground_state": {"method": "r²SCAN", "program": "dft", "energy_above_hull_meV_per_atom": 138, "band_gap_eV": 1.21, "band_gap_with_spin_orbit_eV": 1.17, "magnetic_order": "none"}, "run_times": {"this_property": ["HSE06 single point with band energies (4 atoms, 7×7×7 k-mesh, bands at 4 k-points): 14 s on 16 vCPUs (Intel Xeon).", "HSE06 single point (4 atoms, 4×4×4 k-mesh): 4 s on 16 vCPUs (Intel Xeon).", "HSE06+SOC single point (4 atoms, 4×4×4 k-mesh): 27 s on 16 vCPUs (Intel Xeon).", "Together these used 12 vCPU-minutes."]}}